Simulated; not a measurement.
{"formula": "MnPd6In5", "space_group": "Cmmm", "property": "magnetocrystalline anisotropy and orbital moments", "method": {"name": "r²SCAN with spin–orbit coupling, in the projected form, by second variation, summed by tetrahedra", "program": "dft", "known_error": "On 20 ferromagnetic metals in our tests, given their measured structures and orders, it had the measured easy direction for 16 and the anisotropy constant within a factor of two for 10, but another order can reverse its sign. r²SCAN has no unique form for spins that can tilt. On 60 random magnets with small cells, in the DFT code but with smearing, older PAW data and coarser k-meshes, the spin–orbit part in its multicollinear form, which we trust less, differed from the projected form's by a median of 21%, and had the other sign for 6. In the projected form, second variation came within 10% of self-consistent runs for 56 of the 58 of those that had both."}, "notes": ["The anisotropy field is 2K/M, the magnetic hardness is √(K/μ₀M²), and the bound on the energy product is for a coercivity as large as that field.", "The anisotropy is for 0 K, and includes the dipolar energy. We haven't tested the orbital moments against measurements.", "An element's sites are numbered as they come in the structure.", "The remaining notes are on the crystal's structure and ground state.", "r²SCAN can give a metal moments that are too large, or that the real one lacks, and can choose the wrong order."], "values": {"anisotropy_constant_MJ_per_m3": 0.044, "anisotropy_energy_meV_per_magnetic_atom": 0.056, "easy_axis": "a", "hard_axis": "c", "direction_is_clear_of_the_k_point_error": true, "anisotropy_field_T": 0.43, "magnetic_hardness_parameter": 0.92, "bound_on_the_energy_product_kJ_per_m3": 13, "spin_magnetisation_T": 0.26, "orbital_moments_μB": {"spins along a": {"Mn": 0.011, "Pd1": 0.006}, "spins along b": {"Mn": 0.012, "Pd1": 0.006}}}, "structure": {"cell": {"a": 4.571, "b": 13.703, "c": 6.533}, "sites": [["Mn", "2a", 0, 0, 0], ["Pd", "4l", 0, 0.5, 0.2497], ["Pd", "8n", 0, 0.1652, 0.2459], ["In", "2d", 0, 0, 0.5], ["In", "4i", 0, 0.3373, 0], ["In", "4j", 0, 0.3328, 0.5]], "relaxed_in": "r²SCAN", "starting_structure": "a calculated one from the Alexandria database"}, "ground_state": {"method": "r²SCAN", "program": "dft", "energy_above_hull_meV_per_atom": 5, "magnetic_order": "ferromagnetic"}, "notes_on_the_results": {"notes": ["Spin–orbit coupling is added to the collinear state by second variation. In r²SCAN the spin moments within atomic spheres are Mn 4.28, Pd1 0.06 μB.", "The easiest direction is a. Spins along b cost 0.056 meV per magnetic atom more, and along c, the hardest, 0.063. The barrier between the first two is K = 0.044 MJ/m³, to within about 0.004 from the k-points and how they are summed.", "In meV per magnetic atom, the energy along b less that along a is made of +0.0342 from spin–orbit coupling in second variation with smearing, −0.0042 from removing the smearing and +0.0263 from the dipolar fields between the atoms (without a sample's shape). Half the change in each element's spin–orbit energy is Mn +0.0155, Pd +0.0060, In +0.0112. That splits what two elements cause together equally between them, and would add up to the first part if second order were exact.", "Orbital moments are means over a site's atoms, projected on orthogonalised (Löwdin) atomic orbitals, in second variation, and positive where parallel to the atom's spin.", "The dipolar part is summed over the spin density of the run without spin–orbit coupling. It leaves out each atom's field on itself, taking an atom to be all the points that lie nearest to it. With touching spheres as the atoms, it would be +0.0264 meV per magnetic atom, in place of +0.0263.", "In its projected form, r²SCAN sees the spin density only along the direction that is being tested, so a tilt of the spins away from that direction has no exchange field.", "The finest k-mesh has 2,400 points. The directions' energies are summed on it by tetrahedra, which have no smearing but converge more slowly with the k-mesh. The density, the spin and orbital moments and the elements' shares have a Gaussian smearing of 0.1 eV. The PAW data and the cutoff, of 528 eV, are the defaults of the DFT code."]}, "run_times": {"this_property": ["r²SCAN single point (12 atoms, 300 k-points, spin-polarised): 24 s on 8 vCPUs (Intel Xeon).", "NumPy and SciPy, dipolar sum over the spin density: 5 s on 8 vCPUs (Intel Xeon).", "r²SCAN single point with force-theorem magnetic anisotropy, continued from the converged state (12 atoms, 300 k-points, 2,400-point k-mesh for the non-self-consistent bands, spin-polarised): 4.6 min on 8 vCPUs (Intel Xeon).", "Together these used 40 vCPU-minutes."]}}